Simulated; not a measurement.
{"formula": "Ni7Ga3", "space_group": "C2/m", "property": "magnetic ground state among collinear orders", "method": {"name": "r²SCAN", "program": "dft", "known_error": "On metals of V to Ni other than oxides and halides in our tests, it told rightly whether a magnet has a net moment or is an antiferromagnet in 82 of 96, made strong magnets' net moments 14% too large on average, and gave moments to 13 of 22 that have no magnetic order. Its competing phases and elements may have used any of our builds. Put on one zero, their energies agreed within 0.13 meV per atom in nine of ten, but about one magnetic run in fifty ended in another state."}, "notes": ["The moments are spins alone, and a site's is that within a sphere whose radius is about 0.4 of its atom's shortest bond.", "A label such as Ni1 counts that element's sites, in the structure's order.", "Plain r²SCAN's moments in the antiferromagnetic metals that we tested were about right where the measured ones are large, but 1 to 2 μB too high where those are about 2 μB or less. Plain r²SCAN also gives moments, small or large, to many metals that have no magnetic order."], "caution": "Some of these results are doubtful; see the notes after them.", "structure": {"cell": {"a": 12.827, "b": 3.633, "c": 5.005, "beta": 105.5}, "sites": [["Ni", "2a", 0, 0, 0], ["Ni", "4i", 0.2023, 0, 0.615], ["Ni", "4i", 0.3952, 0, 0.1805], ["Ni", "4i", 0.4029, 0, 0.6841], ["Ga", "2c", 0, 0, 0.5], ["Ga", "4i", 0.194, 0, 0.1246]], "relaxed_in": "r²SCAN", "starting_structure": "a calculated one, made by putting other elements into a structure from the Materials Project or the Crystallography Open Database and relaxing it with the learned potential PET-OMat"}, "values": {"magnetic_order": "antiferromagnetic", "kind_of_order_is_decided_in_this_method": false, "net_moment_μB_per_formula_unit": 0.0, "site_moments_μB": {"Ni1": [0.18, -0.18], "Ni2": [0.11, -0.11], "Ni4": [0.25, -0.25]}, "list_of_orders": [{"order": "the ground state's order (spins opposed in half of the Ni4–Ni4 pairs at 3.46 Å)", "energy_meV_per_magnetic_atom": -2.6}, {"order": "no moments", "energy_meV_per_magnetic_atom": 0}]}, "ground_state": {"method": "r²SCAN", "program": "dft", "energy_above_hull_meV_per_atom": 12}, "notes_on_the_results": {"notes": ["By their coarse meshes of k-points, the list's energies can be several meV off.", "Learned potentials relaxed some other structures of this formula and put them higher, and DFT didn't calculate them, so one may still be lower.", "The magnetic order is undecided, since the lowest states are too close to rank with confidence. The values are for one of them. Spins are parallel out to 2.51 Å, and opposed in half of the Ni4–Ni4 pairs at 3.47 Å and in none of the Ni1–Ni1 pairs at 3.63 Å. Only some starts reach its moments, and DFT often gives such a metal moments that the real one lacks, so this one's may not be real.", "This is the lowest state found from 15 collinear starts. The list's distances and energies, per magnetic atom, are from rougher runs with fewer k-points, on the structure relaxed from parallel spins. With the two compared states relaxed and with the full k-points, this state lies 2.6 meV per magnetic atom below the state without moments. The atoms that count as magnetic here are 3/7 of the Ni."]}}